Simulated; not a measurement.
{"formula": "Sb4As2Se3", "space_group": "C2/m", "property": "point defect", "of": {"defect": "As vacancy"}, "method": {"name": "HSE06 supercell at one k-point, with the atoms held where r²SCAN+rVV10 left them after a search in PBEsol, and corrected for its size", "program": "VASP 6.6.1, with our DFT code for the band gap and the permittivities, and pydefect 0.10.1 for the correction", "known_error": "Seven anion vacancies' levels were 0.5 eV from measured ones on average; those tests had no host whose gap r²SCAN closes."}, "caution": "Some of these results are doubtful; see the notes after them.", "structure": {"cell": {"a": 14.017, "b": 3.977, "c": 10.52, "beta": 121.88}, "sites": [["Sb", "4i", 0.184, 0, 0.32], ["Sb", "4i", 0.3969, 0, 0.1053], ["As", "4i", 0.4042, 0, 0.5988], ["Se", "2a", 0, 0, 0], ["Se", "4i", 0.1896, 0, 0.8053]], "relaxed_in": "r²SCAN+rVV10", "starting_structure": "a calculated one from the Alexandria database"}, "values": {"stable_charges": null, "transition_levels": [{"charges": "+3/+1", "above_valence_band_eV": null, "below_conduction_band_eV": null}, {"charges": "+1/0", "above_valence_band_eV": null, "below_conduction_band_eV": null}]}, "ground_state": {"method": "r²SCAN+rVV10", "program": "our DFT code", "energy_above_hull_meV_per_atom": 76, "magnetic_order": "none"}, "notes_on_the_results": {"notes": ["Charges from +3 to +1 were calculated, in a supercell of 54 atoms whose images lie 10.8 Å apart. There, at one mean-value k-point, away from Γ, VASP relaxed seven defect structures with PBEsol, and then, with r²SCAN+rVV10, the best at each charge that the defect held. A relaxation stops, often at its first step in the second functional, once it is predicted to gain under 4 meV more in the first or 8 meV in the second, and that gain is counted. One that runs out of steps may have up to 50 meV left. The size correction (after Kumagai and Oba) uses a static permittivity taken as 80 to over 200 by axis. In our DFT code's perturbation theory with r²SCAN a polar vibration is imaginary, at 70i cm⁻¹, perhaps only for want of k-points, and that vibration is taken as real and very soft. That functional gives this crystal next to no gap, so the permittivity is a rough one, from a coarse k-mesh that avoids the points of high symmetry.", "VASP then ran HSE06 on two of the defect's structures and on the perfect cell, with the atoms held. Those are the states that were stable in r²SCAN or might become so, and the hybrid hasn't tested any other charge. The valence-band top is the perfect cell's highest level, moved by r²SCAN's step from its k-point to the true top, and the gap of 0.1 eV is HSE06's by our DFT code. Spin–orbit coupling is left out, and may narrow that gap by up to a few tenths of an eV.", "As the Fermi level rises through the gap, the defect's charge seems to go from +3 to +1, then 0. (+3/+1) isn't settled: at a charge of +2, not every starting structure settled in the search for a distortion that traps its electron. Whatever that state's energy, the charges +3 and +1 cross 0.05 eV above the valence-band top and 0.03 eV below the conduction-band bottom. The charge of +1 may not be stable at all, since the state at a charge of +2 may lie lower. (+1/0) is shallow: no supercell had that charge, and a hydrogen-like model with a calculated band mass of 0.14 free-electron masses binds it by under 0.01 eV. No negative state was found to be stable in the gap.", "Counting from the valence-band top, the study from r²SCAN+rVV10's energies, in the same gap, has (+1/0) shallow, under 0.01 eV from the conduction-band bottom by a hydrogen-like model.", "At a charge of +3, its 4 nearest Sb (at first 2.71 to 2.93 Å away) move by up to 0.3 Å outwards and 0.1 Å inwards. At a charge of +1, its 4 nearest Sb (at first 2.71 to 2.93 Å away) move by up to 0.4 Å outwards and 0.4 Å inwards.", "No run was made at a charge of 0, so a deeper state there isn't ruled out. No run was made at a negative charge, since the search stops where PBEsol shows no level of the defect's own for more electrons, so such a state isn't ruled out. Not every starting structure settled in the search for a distortion that traps an electron at a charge of +3, so a lower state at a charge of +2 may have been missed.", "With so narrow a gap in r²SCAN the bands are far from parabolic, so the band mass is rough, and so is a shallow level's depth.", "In r²SCAN+rVV10 the crystal's bands meet or nearly do, so its step to the valence-band top is rough.", "The remaining notes are on the crystal's structure and ground state.", "The crystal's relaxation moved far from the starting structure.", "The ground state's bands, in r²SCAN+rVV10, touch or overlap only slightly, and that functional can close a real gap."]}, "run_times": {"this_property": ["Our DFT code, r²SCAN single point, 2 runs (9 atoms): 7 s (48 k-points) and 19 s (160 k-points) on 4 vCPUs.", "Our DFT code, r²SCAN single point (9 atoms, 400 k-points): 10 s on 16 vCPUs (Intel Xeon).", "Our DFT code, r²SCAN single point with band energies (9 atoms, 200 k-points, bands at 241 k-points): 10 s on 16 vCPUs (AMD EPYC).", "Our DFT code, r²SCAN single point with band energies, 2 runs (9 atoms, 200 k-points): 23 s (bands at 33 k-points) and 31 s (bands at 65 k-points) on 4 vCPUs (Intel Xeon 6975P-C).", "Our DFT code, HSE06 single point with band energies, 4 runs (9 atoms, 81 k-points): from 2.6 min (bands at 9 k-points) to 7.8 min (bands at 10 k-points) on 16 vCPUs, summing to 20 min.", "Our DFT code, r²SCAN single point with band energies (9 atoms, 108 k-points, bands at 4 k-points): 6 s on 16 vCPUs (Intel Xeon).", "Our DFT code, r²SCAN DFPT permittivity and Born charges with their ground state (9 atoms, 36 k-points): 8.3 min on 4 vCPUs (AMD EPYC 9R45).", "Our DFT code, r²SCAN DFPT Γ-point phonons with their ground state (9 atoms, 36 k-points): 29 min on 4 vCPUs (Intel Xeon 6975P-C).", "pydefect, finite-size charge corrections, 11 runs: 2 to 3 s each on 4 vCPUs, summing to 26 s.", "Its runs, timed or not, include those on the perfect crystal, and the semilocal search for the defect's structures."]}}